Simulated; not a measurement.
{"formula": "Sr2CuRh3O8", "space_group": "Cm", "property": "magnetic ground state among collinear orders", "method": {"name": "r²SCAN", "program": "dft", "known_error": "On insulators without a U in our tests, it told rightly whether a magnet has a net moment or is an antiferromagnet in 124 of 135, missed measured ordered moments by 0.4 μB on average, and gave an order to 9 of 22 that really have none. Its competing phases and elements may have used any of our builds. Put on one zero, their energies agreed within 0.13 meV per atom in nine of ten, but about one magnetic run in fifty ended in another state."}, "notes": ["The moments are spins alone, and a site's is that within a sphere whose radius is about 0.4 of its atom's shortest bond. That holds only a third to three quarters of a 4d or 5d ion's spin.", "A label such as Rh2 counts that element's sites, in the structure's order.", "r²SCAN binds monovalent Cu in oxides too weakly against divalent Cu and the metal, by about 0.1 eV for each Cu atom in our test against measurement. So it makes Cu₂O unstable against CuO and Cu, though the real one is stable."], "caution": "Some of these results are doubtful; see the notes after them.", "values": {"magnetic_order": "antiferromagnetic", "kind_of_order_is_decided_in_this_method": true, "net_moment_μB_per_formula_unit": 0.0, "site_moments_μB": {"Cu": [0.47, -0.47], "Rh2": [0.12, -0.12], "Rh1": [0.32, -0.32], "O5": [0.08, -0.08], "O2": [0.03, -0.03], "O6": [0.08, -0.08], "O3": [0.13, -0.13]}, "list_of_orders": [{"order": "spins opposed in all of the Cu–Rh pairs at 4.93 Å and all at 5.51 Å (0.3 μB on Cu)", "energy_meV_per_magnetic_atom": -13.2}, {"order": "the ground state's order (spins opposed in none of the Cu–Rh pairs at 4.93 Å and all at 5.51 Å)", "energy_meV_per_magnetic_atom": -13.0}, {"order": "no moments", "energy_meV_per_magnetic_atom": 0}]}, "structure": {"cell": {"a": 10.519, "b": 6.346, "c": 7.015, "beta": 125.57}, "sites": [["Sr", "2a", 0, 0, 0], ["Sr", "2a", 0.3608, 0, 0.0935], ["Cu", "2a", 0.5502, 0, 0.6784], ["Rh", "2a", 0.0061, 0, 0.4978], ["Rh", "4b", 0.2561, 0.2515, 0.5023], ["O", "2a", 0.2455, 0, 0.6798], ["O", "2a", 0.2768, 0, 0.3408], ["O", "2a", 0.7313, 0, 0.6678], ["O", "2a", 0.7679, 0, 0.3256], ["O", "4b", 0.0244, 0.2163, 0.3096], ["O", "4b", 0.4998, 0.2809, 0.7022]], "relaxed_in": "r²SCAN", "starting_structure": "a calculated one from the Alexandria database"}, "ground_state": {"method": "r²SCAN", "program": "dft", "energy_above_hull_meV_per_atom": 82}, "notes_on_the_results": {"notes": ["By their coarse meshes of k-points, the list's energies can be several meV off.", "The crystal's relaxation began in space group R3m with 14 atoms in the primitive cell, and didn't keep that symmetry.", "Spins are parallel out to 4.90 Å, and opposed in all of the Cu–Rh1 pairs at 5.09 Å and in all at 5.63 Å.", "This is the lowest state found from eight collinear starts. The list's distances and energies, per magnetic atom, are from rougher runs with fewer k-points, on the structure to which parallel spins first relaxed. With the two compared states relaxed and with the full k-points, this state lies 15.7 meV per magnetic atom below parallel spins. The order that is lowest in the list ends 1.1 meV per magnetic atom above this one. The atoms that count as magnetic here are all of the Cu and 1/3 of the Rh.", "Parallel spins gain 51 meV per magnetic atom over the state without moments, to which they first led, when they are relaxed from the opposed order's symmetrised structure, with the net moment held at 2 μB in the primitive cell. That shifts atoms by up to 0.28 Å, and the gain includes any tilts or other moves that come with it. The comparison of the orders is with that state.", "Without a U, the gap in r²SCAN of a compound with moments on an open d shell can be several times too narrow.", "The ground state leaves out spin–orbit coupling, which is strong on Rh, and can change or remove the moments, and with them the order and any gap."]}}